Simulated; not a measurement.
{"formula": "MgAg7Al4", "space_group": "P-3m1", "property": "electric field gradients and quadrupole couplings", "method": {"name": "r²SCAN", "program": "dft", "known_error": "In our tests on 74 crystals, 83 quadrupole couplings of various elements lay typically 10% from the measured ones, and within 25% four times in five, though small ones can be far off."}, "notes": ["The gradients are for atoms at rest. Vzz is the tensor's principal value of largest size. A coupling is the size of eQVzz/h, for the isotope's tabulated quadrupole moment Q (Stone, IAEA, INDC(NDS)-0833, 2021). A site's number counts its element's sites in the structure's order."], "caution": "Some of these results are doubtful; see the notes after them.", "structure": {"cell": {"a": 4.518, "c": 11.249}, "sites": [["Mg", "1a", 0, 0, 0], ["Ag", "1b", 0, 0, 0.5], ["Ag", "2c", 0, 0, 0.2444], ["Ag", "2d", "1/3", "2/3", 0.091], ["Ag", "2d", "1/3", "2/3", 0.3474], ["Al", "2d", "1/3", "2/3", 0.5877], ["Al", "2d", "1/3", "2/3", 0.8388]], "relaxed_in": "r²SCAN", "starting_structure": "a calculated one from the Alexandria database"}, "values": {"sites": {"Mg": {"Vzz_1e21_V_per_m2": -0.32, "asymmetry": 0.0, "isotope": "25Mg", "quadrupole_coupling_size_MHz": 1.54, "highest_NQR_line_MHz": 0.462}, "Ag1": {"Vzz_1e21_V_per_m2": -1.86, "asymmetry": 0.0}, "Ag2": {"Vzz_1e21_V_per_m2": 0.55, "asymmetry": 0.0}, "Ag3": {"Vzz_1e21_V_per_m2": null}, "Ag4": {"Vzz_1e21_V_per_m2": 0.41, "asymmetry": 0.0}, "Al1": {"Vzz_1e21_V_per_m2": 0.19, "asymmetry": 0.0, "Vzz_axis": "along c (along its bonds to Ag and Al)", "isotope": "27Al", "quadrupole_coupling_size_MHz": 0.659, "highest_NQR_line_MHz": 0.198}, "Al2": {"Vzz_1e21_V_per_m2": 0.71, "asymmetry": 0.0, "Vzz_axis": "along c (along its bonds to Ag and Al)", "isotope": "27Al", "quadrupole_coupling_size_MHz": 2.51, "highest_NQR_line_MHz": 0.754}}}, "ground_state": {"method": "r²SCAN", "program": "dft", "energy_above_hull_meV_per_atom": 28, "magnetic_order": "none"}, "notes_on_the_results": {"notes": ["In 10²¹ V/m², Vzz comes out as +0.25 (asymmetry 0.00) at Ag3. That isn't given as a value, since it changes much with the k-points.", "At Al1, a coarser mesh of k-points changes the gradient by 10%.", "At Al2, a coarser mesh of k-points changes the gradient by 6%.", "By Löwdin's projections, Al1's p orbital along the axis of Vzz holds 0.83 electrons, and the two across it 0.92 each on average; Al2's p orbital along the axis of Vzz holds 0.93 electrons, and the two across it 1.03 each on average. These counts move charge from anions to cations, so they compare only between sites with like neighbours, and to about 0.03 electron. In our tests an imbalance of under 0.2 electron followed the gradient poorly.", "At Mg, Ag1, Ag2 and Ag4, a coarser mesh of k-points may change the gradient by up to a quarter, or by 0.04 × 10²¹ V/m² where it is small."]}, "run_times": {"this_property": ["r²SCAN single point with electric field gradients (12 atoms, 1,125 k-points): 10 s on 16 vCPUs (AMD EPYC).", "r²SCAN single point with electric field gradients (12 atoms, 605 k-points): 18 s on 4 vCPUs (AMD EPYC).", "r²SCAN single point (12 atoms, 605 k-points): 30 s on 4 vCPUs (AMD EPYC).", "Together these used 5.9 vCPU-minutes."]}}